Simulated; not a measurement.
{"formula": "CaRu2B2", "space_group": "I4/mmm", "property": "orbital make-up of the electronic states", "method": {"name": "r²SCAN, with Löwdin's projections of the states", "program": "our DFT code", "known_error": "In our tests on 61 crystals, our DFT code and VASP agreed within 0.05 eV on a centre and 1 point on a share nine times in ten, but another choice of orbitals often changes a share by 10 to 60% of itself, and typically moves a centre by 0.1 eV, or by 0.3 for an early metal's d and 0.7 for a metal's p."}, "notes": ["Our DFT code projects the states on free atoms' orbitals, made orthogonal by Löwdin's method, and our own script averages over energy, so counts and shares are approximate.", "A shell's centre is the mean energy of the middle 80% of its filled states, over all its element's atoms, and its marks are the means around their 10% and 90% points. Its count includes its share of the bonds, so a formally empty shell has one too.", "Energies are from the Fermi level, and states are counted down to −12 eV, or −17 for B 2p. A shell may have gaps between its marks, so its centre is a mean and needn't be a level. Weight in a distant band can pull a mark far out, and the centre too.", "Densities of states are of both spins, and are converged to about 5%, except beside narrow peaks and in dips. Those at the Fermi level are averaged over about 0.1 eV, so beside a steep edge they take in its tail.", "The rest of the states lies in shells that aren't named, such as most elements' outer s, or in no orbital, as between the atoms. Most metals' empty p shells aren't projected on, so their neighbours' counts and shares take in part of that weight.", "The empty d shell of Ca is projected on for the shares, and not for the counts.", "The d shell of Ca is wide enough to take in part of the neighbours' states, so its weight at the Fermi level can be too high."], "values": {"filled_shells": {"Ru 4d": {"electrons_per_atom": 7.4, "centre_eV": -2.81, "lower_mark_eV": -5.9, "upper_mark_eV": -0.7}, "B 2p": {"electrons_per_atom": 2.3, "centre_eV": -3.47, "lower_mark_eV": -5.4, "upper_mark_eV": -1.7}}, "states_at_the_fermi_level_per_eV_per_atom": 0.36, "mean_states_per_eV_per_atom_in_ranges_from_the_fermi_level": {"−1.5 to 0 eV": 0.59, "−0.3 to 0 eV": 0.41, "0 to 0.3 eV": 0.42, "0 to 1.5 eV": 0.27}, "shares_at_the_fermi_level_percent": {"Ru 4d": 69, "B 2p": 11, "Ca 3d": 10, "the rest": 11}, "states_at_the_fermi_level_per_eV_per_atom_of_its_element": {"Ca 3d": 0.18, "Ru 4d": 0.62, "B 2p": 0.098}}, "structure": {"cell": {"a": 3.98, "c": 9.786}, "sites": [["Ca", "2a", 0, 0, 0], ["Ru", "4d", 0, 0.5, 0.25], ["B", "4e", 0, 0, 0.3126]], "relaxed_in": "r²SCAN", "starting_structure": "a calculated one, made by putting other elements into a structure from the Materials Project or the Crystallography Open Database and relaxing it with the learned potential PET-OMat"}, "ground_state": {"method": "r²SCAN", "program": "our DFT code", "energy_above_hull_meV_per_atom": 0, "magnetic_order": "none"}, "notes_on_the_results": {"notes": ["Within 1.5 eV of the Fermi level the density of states, per eV and atom and averaged over about 0.1 eV, is highest (1.13) at the lower end of that range. Within 1.5 eV of the Fermi level it is lowest (0.069) at +1.35 eV."]}, "run_times": {"this_property": ["Our DFT code, r²SCAN single point with density of states, 2 runs (5 atoms, 10×10×10 k-mesh, 18×18×18 k-mesh for the density of states): 26 to 32 s each on 4 vCPUs (AMD EPYC).", "Of these, the runs added for the analysis of the shells (methods run: r²SCAN) used 1.7 vCPU-minutes.", "Of these, the runs added for the analysis of the Fermi level (methods run: r²SCAN) used 2.1 vCPU-minutes.", "A calculation may also rest on runs that weren't added for it."]}}